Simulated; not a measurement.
{"material": "amorphous Y₀.₆Mg₀.₄O₁.₃ on GaN", "family": "amorphous insulators on GaN and silicon carbide", "design": {"channel": "GaN", "host": "Y", "guest": "Mg", "share": 0.4, "nitrogen": 0}, "what": "one periodic stack of amorphous Y₀.₆Mg₀.₄O₁.₃ and GaN(0001), with two interfaces", "formula": "Ga120Mg20Y30H18N120O74", "method": "Quenched from the melt with the learned potential PET-MAD, and partly relaxed in r²SCAN with the channel's inner planes held. The barriers use this stack's line-up, HSE06 edges for the channel, and dielectric-dependent PBE0 edges for the vibrating glass. The channel is two mirrored halves, whose backs are capped with hydrogen and face each other across a gap.", "check_against_measurements": {"summary": "Barriers for holes were compared with 18 photoemission values from three groups, mostly of simple oxides on GaN. A change of insulator within one group's values was 0.63 eV off, against 1.03 eV for predicting no change, but among the metal oxides alone it was hardly better than predicting no change. Barriers for electrons failed the same check (1.6 eV off, no better than no change), and oxynitrides, the interface's own dipole and the other properties are unchecked.", "properties": {"barrier for holes": {"bar": "missed, with an error in a change of 0.63 eV, where 0.5 was allowed and predicting no change gives 1.03", "least_change_taken_as_resolved": "0.65 eV"}}, "failed": {"barrier for electrons": "an error in a change of 1.63 eV, against a bar of 0.50 and 1.60 for predicting no change"}}, "known_limit": "Against 12 measured cases on GaN and SiC, ten of this method's conduction edges were within about 0.8 eV, as often high as low. MgO's was about 3 eV too low, and that of an oxide of Al and Ti 1.5 eV too high. So a change in the barrier for electrons between insulators was no better than predicting none.", "caveats": ["By our own rule, a cell is partly crystallised if its cations' strongest Bragg peak is over half a perfect crystal's. Glassy ones have 0.15 to 0.4 of it, and some lie between.", "The hybrid's gaps of these glasses can miss those of real films by about 2 eV either way. Silica's is 9.9 eV against a measured 8.9 (Afanas'ev and Stesmans, 2000), and MgO's barriers on GaN are 2.3 eV for holes and 0.1 for electrons, against a measured 1.2 and 2.8 (Supardan and colleagues, 2019)."], "quench_ps": 13.8, "partly_crystallised": false, "strongest_bragg_peak_of_the_cations": 0.233, "barriers_ev": {"electrons": 1.415, "holes": 1.009}, "r2scan_gap_at_one_k_point_ev": 2.388, "largest_force_left_ev_angstrom": 0.098, "structure_from_learned_potential": {"lattice_angstrom": [[9.567, 5.524, 0.0], [-9.567, 5.524, 0.0], [0.0, 0.0, 47.438]], "sites_fractional": [["Ga", 0.005, 0.5, 0.5922], ["Ga", 0.1673, 0.8363, 0.5835], ["Ga", 0.9977, 0.0003, 0.5922], ["Ga", 0.1662, 0.3346, 0.5909], ["Ga", 0.3385, 0.6738, 0.5927], ["Ga", 0.3298, 0.168, 0.5928], ["Ga", 0.504, 0.5018, 0.5918], ["Ga", 0.671, 0.8356, 0.5916], ["Ga", 0.5036, 0.0007, 0.5947], ["Ga", 0.6633, 0.3283, 0.5917], ["Ga", 0.8333, 0.6672, 0.5906], ["Ga", 0.8347, 0.1669, 0.5932], ["N", 0.1697, 0.6688, 0.5781], ["N", 0.3369, 0.0033, 0.579], ["N", 0.1656, 0.1672, 0.5777], ["N", 0.3357, 0.5047, 0.579], ["N", 0.5025, 0.8361, 0.5785], ["N", 0.4987, 0.3323, 0.5783], ["N", 0.6675, 0.6672, 0.5774], ["N", 0.8339, 0.002, 0.5776], ["N", 0.6666, 0.1646, 0.5785], ["N", 0.8348, 0.4975, 0.5789], ["N", 0.9999, 0.8344, 0.5771], ["N", 0.9999, 0.334, 0.5778], ["Ga", 0.1671, 0.6647, 0.536], ["Ga", 0.337, 0.0032, 0.5365], ["Ga", 0.1665, 0.1666, 0.5369], ["Ga", 0.3339, 0.5006, 0.5373], ["Ga", 0.5007, 0.8341, 0.5374], ["Ga", 0.5001, 0.3335, 0.5371], ["Ga", 0.6661, 0.6668, 0.5366], ["Ga", 0.8332, 0.0007, 0.537], ["Ga", 0.6671, 0.1661, 0.5374], ["Ga", 0.8333, 0.499, 0.5373], ["Ga", 0.998, 0.8338, 0.5357], ["Ga", 0.9993, 0.3325, 0.5369], ["N", 0.0, 0.5, 0.5232], ["N", 0.1667, 0.8333, 0.5232], ["N", 0.0, 0.0, 0.5232], ["N", 0.1667, 0.3333, 0.5232], ["N", 0.3333, 0.6667, 0.5232], ["N", 0.3333, 0.1667, 0.5232], ["N", 0.5, 0.5, 0.5232], ["N", 0.6667, 0.8333, 0.5232], ["N", 0.5, 0.0, 0.5232], ["N", 0.6667, 0.3333, 0.5232], ["N", 0.8333, 0.6667, 0.5232], ["N", 0.8333, 0.1667, 0.5232], ["Ga", 0.0, 0.5, 0.482], ["Ga", 0.1667, 0.8333, 0.482], ["Ga", 0.0, 0.0, 0.482], ["Ga", 0.1667, 0.3333, 0.482], ["Ga", 0.3333, 0.6667, 0.482], ["Ga", 0.3333, 0.1667, 0.482], ["Ga", 0.5, 0.5, 0.482], ["Ga", 0.6667, 0.8333, 0.482], ["Ga", 0.5, 0.0, 0.482], ["Ga", 0.6667, 0.3333, 0.482], ["Ga", 0.8333, 0.6667, 0.482], ["Ga", 0.8333, 0.1667, 0.482], ["N", 0.1667, 0.6667, 0.4685], ["N", 0.3333, 1.0, 0.4685], ["N", 0.1667, 0.1667, 0.4685], ["N", 0.3333, 0.5, 0.4685], ["N", 0.5, 0.8333, 0.4685], ["N", 0.5, 0.3333, 0.4685], ["N", 0.6667, 0.6667, 0.4685], ["N", 0.8333, 1.0, 0.4685], ["N", 0.6667, 0.1667, 0.4685], ["N", 0.8333, 0.5, 0.4685], ["N", 0.0, 0.8333, 0.4685], ["N", 1.0, 0.3333, 0.4685], ["Ga", 0.1667, 0.6667, 0.4272], ["Ga", 0.3333, 1.0, 0.4272], ["Ga", 0.1667, 0.1667, 0.4272], ["Ga", 0.3333, 0.5, 0.4272], ["Ga", 0.5, 0.8333, 0.4272], ["Ga", 0.5, 0.3333, 0.4272], ["Ga", 0.6667, 0.6667, 0.4272], ["Ga", 0.8333, 1.0, 0.4272], ["Ga", 0.6667, 0.1667, 0.4272], ["Ga", 0.8333, 0.5, 0.4272], ["Ga", 0.0, 0.8333, 0.4272], ["Ga", 1.0, 0.3333, 0.4272], ["N", 0.0, 0.5, 0.4137], ["N", 0.1667, 0.8333, 0.4137], ["N", 0.0, 0.0, 0.4137], ["N", 0.1667, 0.3333, 0.4137], ["N", 0.3333, 0.6667, 0.4137], ["N", 0.3333, 0.1667, 0.4137], ["N", 0.5, 0.5, 0.4137], ["N", 0.6667, 0.8333, 0.4137], ["N", 0.5, 0.0, 0.4137], ["N", 0.6667, 0.3333, 0.4137], ["N", 0.8333, 0.6667, 0.4137], ["N", 0.8333, 0.1667, 0.4137], ["Ga", 0.0, 0.5, 0.3725], ["Ga", 0.1667, 0.8333, 0.3725], ["Ga", 0.0, 0.0, 0.3725], ["Ga", 0.1667, 0.3333, 0.3725], ["Ga", 0.3333, 0.6667, 0.3725], ["Ga", 0.3333, 0.1667, 0.3725], ["Ga", 0.5, 0.5, 0.3725], ["Ga", 0.6667, 0.8333, 0.3725], ["Ga", 0.5, 0.0, 0.3725], ["Ga", 0.6667, 0.3333, 0.3725], ["Ga", 0.8333, 0.6667, 0.3725], ["Ga", 0.8333, 0.1667, 0.3725], ["N", 0.1667, 0.6667, 0.359], ["N", 0.3333, 1.0, 0.359], ["N", 0.1667, 0.1667, 0.359], ["N", 0.3333, 0.5, 0.359], ["N", 0.5, 0.8333, 0.359], ["N", 0.5, 0.3333, 0.359], ["N", 0.6667, 0.6667, 0.359], ["N", 0.8333, 1.0, 0.359], ["N", 0.6667, 0.1667, 0.359], ["N", 0.8333, 0.5, 0.359], ["N", 0.0, 0.8333, 0.359], ["N", 1.0, 0.3333, 0.359], ["H", 0.3333, 1.0, 0.3375], ["H", 0.1667, 0.1667, 0.3375], ["H", 0.3333, 0.5, 0.3375], ["H", 0.5, 0.8333, 0.3375], ["H", 0.6667, 0.6667, 0.3375], ["H", 0.6667, 0.1667, 0.3375], ["H", 0.8333, 0.5, 0.3375], ["H", 0.0, 0.8333, 0.3375], ["H", 1.0, 0.3333, 0.3375], ["Ga", 0.0019, 0.4963, 0.999], ["Ga", 0.1613, 0.8257, 0.0003], ["Ga", 0.0003, 0.9964, 0.998], ["Ga", 0.1694, 0.335, 0.0001], ["Ga", 0.3353, 0.6668, 0.9978], ["Ga", 0.3357, 0.1628, 0.0095], ["Ga", 0.4962, 0.4914, 0.9994], ["Ga", 0.6707, 0.8351, 0.998], ["Ga", 0.4992, 0.9973, 0.001], ["Ga", 0.6702, 0.3303, 0.9988], ["Ga", 0.8304, 0.664, 1.0], ["Ga", 0.836, 0.164, 0.9998], ["N", 0.1683, 0.6627, 0.013], ["N", 0.3298, 0.9927, 0.0147], ["N", 0.1675, 0.1644, 0.0131], ["N", 0.334, 0.5007, 0.0133], ["N", 0.5022, 0.8317, 0.0128], ["N", 0.5041, 0.3301, 0.0142], ["N", 0.6624, 0.6633, 0.0126], ["N", 0.8365, 0.9977, 0.0131], ["N", 0.6678, 0.1638, 0.0133], ["N", 0.8345, 0.4978, 0.0131], ["N", 0.9983, 0.8318, 0.0135], ["N", 0.0012, 0.3303, 0.0137], ["Ga", 0.1671, 0.6653, 0.0542], ["Ga", 0.3328, 0.9965, 0.0562], ["Ga", 0.1639, 0.1662, 0.0555], ["Ga", 0.3336, 0.501, 0.0543], ["Ga", 0.5005, 0.8321, 0.0541], ["Ga", 0.5035, 0.336, 0.0558], ["Ga", 0.6664, 0.667, 0.054], ["Ga", 0.8333, 0.9993, 0.0542], ["Ga", 0.6674, 0.1668, 0.0545], ["Ga", 0.8341, 0.5001, 0.0542], ["Ga", 0.9995, 0.8333, 0.0545], ["Ga", 0.9997, 0.3333, 0.0546], ["N", 0.0, 0.5, 0.0682], ["N", 0.1667, 0.8333, 0.0682], ["N", 0.0, 0.0, 0.0682], ["N", 0.1667, 0.3333, 0.0682], ["N", 0.3333, 0.6667, 0.0682], ["N", 0.3333, 0.1667, 0.0682], ["N", 0.5, 0.5, 0.0682], ["N", 0.6667, 0.8333, 0.0682], ["N", 0.5, 0.0, 0.0682], ["N", 0.6667, 0.3333, 0.0682], ["N", 0.8333, 0.6667, 0.0682], ["N", 0.8333, 0.1667, 0.0682], ["Ga", 0.0, 0.5, 0.1095], ["Ga", 0.1667, 0.8333, 0.1095], ["Ga", 0.0, 0.0, 0.1095], ["Ga", 0.1667, 0.3333, 0.1095], ["Ga", 0.3333, 0.6667, 0.1095], ["Ga", 0.3333, 0.1667, 0.1095], ["Ga", 0.5, 0.5, 0.1095], ["Ga", 0.6667, 0.8333, 0.1095], ["Ga", 0.5, 0.0, 0.1095], ["Ga", 0.6667, 0.3333, 0.1095], ["Ga", 0.8333, 0.6667, 0.1095], ["Ga", 0.8333, 0.1667, 0.1095], ["N", 0.1667, 0.6667, 0.123], ["N", 0.3333, 1.0, 0.123], ["N", 0.1667, 0.1667, 0.123], ["N", 0.3333, 0.5, 0.123], ["N", 0.5, 0.8333, 0.123], ["N", 0.5, 0.3333, 0.123], ["N", 0.6667, 0.6667, 0.123], ["N", 0.8333, 1.0, 0.123], ["N", 0.6667, 0.1667, 0.123], ["N", 0.8333, 0.5, 0.123], ["N", 0.0, 0.8333, 0.123], ["N", 1.0, 0.3333, 0.123], ["Ga", 0.1667, 0.6667, 0.1642], ["Ga", 0.3333, 1.0, 0.1642], ["Ga", 0.1667, 0.1667, 0.1642], ["Ga", 0.3333, 0.5, 0.1642], ["Ga", 0.5, 0.8333, 0.1642], ["Ga", 0.5, 0.3333, 0.1642], ["Ga", 0.6667, 0.6667, 0.1642], ["Ga", 0.8333, 1.0, 0.1642], ["Ga", 0.6667, 0.1667, 0.1642], ["Ga", 0.8333, 0.5, 0.1642], ["Ga", 0.0, 0.8333, 0.1642], ["Ga", 1.0, 0.3333, 0.1642], ["N", 0.0, 0.5, 0.1777], ["N", 0.1667, 0.8333, 0.1777], ["N", 0.0, 0.0, 0.1777], ["N", 0.1667, 0.3333, 0.1777], ["N", 0.3333, 0.6667, 0.1777], ["N", 0.3333, 0.1667, 0.1777], ["N", 0.5, 0.5, 0.1777], ["N", 0.6667, 0.8333, 0.1777], ["N", 0.5, 0.0, 0.1777], ["N", 0.6667, 0.3333, 0.1777], ["N", 0.8333, 0.6667, 0.1777], ["N", 0.8333, 0.1667, 0.1777], ["Ga", 0.0, 0.5, 0.219], ["Ga", 0.1667, 0.8333, 0.219], ["Ga", 0.0, 0.0, 0.219], ["Ga", 0.1667, 0.3333, 0.219], ["Ga", 0.3333, 0.6667, 0.219], ["Ga", 0.3333, 0.1667, 0.219], ["Ga", 0.5, 0.5, 0.219], ["Ga", 0.6667, 0.8333, 0.219], ["Ga", 0.5, 0.0, 0.219], ["Ga", 0.6667, 0.3333, 0.219], ["Ga", 0.8333, 0.6667, 0.219], ["Ga", 0.8333, 0.1667, 0.219], ["N", 0.1667, 0.6667, 0.2325], ["N", 0.3333, 1.0, 0.2325], ["N", 0.1667, 0.1667, 0.2325], ["N", 0.3333, 0.5, 0.2325], ["N", 0.5, 0.8333, 0.2325], ["N", 0.5, 0.3333, 0.2325], ["N", 0.6667, 0.6667, 0.2325], ["N", 0.8333, 1.0, 0.2325], ["N", 0.6667, 0.1667, 0.2325], ["N", 0.8333, 0.5, 0.2325], ["N", 0.0, 0.8333, 0.2325], ["N", 1.0, 0.3333, 0.2325], ["H", 0.3333, 1.0, 0.254], ["H", 0.1667, 0.1667, 0.254], ["H", 0.3333, 0.5, 0.254], ["H", 0.5, 0.8333, 0.254], ["H", 0.6667, 0.6667, 0.254], ["H", 0.6667, 0.1667, 0.254], ["H", 0.8333, 0.5, 0.254], ["H", 0.0, 0.8333, 0.254], ["H", 1.0, 0.3333, 0.254], ["Y", 0.7364, 0.1727, 0.7572], ["Y", 0.9921, 0.8116, 0.9342], ["O", 0.3494, 0.3722, 0.6855], ["O", 0.5798, 0.9909, 0.7348], ["Mg", 0.0487, 0.5678, 0.8816], ["Y", 0.3973, 0.0234, 0.7254], ["O", 0.0661, 0.3501, 0.798], ["O", 0.5062, 0.2018, 0.7593], ["O", 0.5759, 0.4722, 0.741], ["O", 0.0294, 0.5117, 0.6311], ["O", 0.0441, 0.7292, 0.8123], ["Y", 0.0519, 0.0934, 0.7543], ["O", 0.8509, 0.8534, 0.6869], ["Mg", 0.6865, 0.4128, 0.7693], ["Mg", 0.7193, 0.7694, 0.8784], ["O", 0.7155, 0.5698, 0.795], ["O", 0.6517, 0.314, 0.631], ["O", 0.0905, 0.415, 0.8902], ["Y", 0.4309, 0.7154, 0.8537], ["O", 0.1735, 0.5003, 0.6868], ["Y", 0.2814, 0.475, 0.7929], ["O", 0.8808, 0.8802, 0.9039], ["O", 0.3562, 0.6853, 0.9582], ["O", 0.1692, 0.3196, 0.9616], ["O", 0.4029, 0.3514, 0.7966], ["Mg", 0.1442, 0.1627, 0.6459], ["O", 0.9936, 0.477, 0.9603], ["Y", 0.3265, 0.8486, 0.935], ["Mg", 0.7253, 0.6767, 0.7607], ["Mg", 0.6377, 0.3735, 0.713], ["Mg", 0.94, 0.4914, 0.712], ["O", 0.9945, 0.9978, 0.6299], ["Y", 0.0127, 0.8195, 0.7085], ["O", 0.6646, 0.8816, 0.8549], ["O", 0.6796, 0.8363, 0.6301], ["O", 0.8378, 0.1549, 0.9608], ["O", 0.4894, 0.6322, 0.8953], ["Mg", 0.5312, 0.8438, 0.6514], ["Y", 0.9121, 0.3764, 0.8195], ["Mg", 0.5426, 0.4788, 0.8264], ["O", 0.1794, 0.0047, 0.7335], ["O", 0.8312, 0.66, 0.9615], ["O", 0.6845, 0.0064, 0.791], ["Y", 0.106, 0.8369, 0.772], ["Y", 0.2408, 0.8531, 0.8355], ["Mg", 0.2309, 0.6976, 0.7331], ["O", 0.987, 0.645, 0.6815], ["O", 0.9111, 0.585, 0.9088], ["O", 0.2417, 0.7162, 0.8707], ["O", 0.7114, 0.6247, 0.8538], ["Y", 0.4478, 0.5561, 0.7212], ["O", 0.3119, 0.857, 0.7599], ["O", 0.8427, 0.1732, 0.6319], ["O", 0.2641, 0.0166, 0.8026], ["Y", 0.4792, 0.3114, 0.6586], ["Y", 0.6688, 0.1547, 0.6619], ["O", 0.236, 0.3081, 0.7423], ["O", 0.8404, 0.1964, 0.846], ["Y", 0.7328, 0.9212, 0.7162], ["O", 0.4768, 0.0044, 0.9628], ["O", 0.4864, 0.9823, 0.9051], ["O", 0.0006, 0.0108, 0.7962], ["O", 0.2032, 0.0024, 0.8589], ["Y", 0.4893, 0.8286, 0.7716], ["Y", 0.6538, 0.1473, 0.9365], ["O", 0.0232, 0.1003, 0.8524], ["Mg", 0.0006, 0.3266, 0.6549], ["Y", 0.2443, 0.1916, 0.9394], ["Y", 0.4849, 0.1788, 0.8093], ["Mg", 0.8401, 0.5013, 0.9467], ["O", 0.2138, 0.9967, 0.9164], ["O", 0.8199, 0.1266, 0.9074], ["O", 0.8837, 0.1138, 0.7383], ["O", 0.4695, 0.0255, 0.8442], ["O", 0.6718, 0.4937, 0.6796], ["O", 0.5091, 0.682, 0.6811], ["Y", 0.0173, 0.3249, 0.9353], ["Y", 0.7, 0.6894, 0.6587], ["O", 0.3132, 0.1696, 0.6312], ["Y", 0.5181, 0.6463, 0.9412], ["O", 0.0134, 0.0021, 0.9587], ["O", 0.042, 0.6648, 0.7377], ["O", 0.5226, 0.1939, 0.6918], ["O", 0.8359, 0.6659, 0.6286], ["Mg", 0.3991, 0.3004, 0.7571], ["O", 0.7839, 0.3802, 0.7374], ["O", 0.68, 0.3284, 0.9601], ["O", 0.9086, 0.8298, 0.7475], ["O", 0.8976, 0.5095, 0.8516], ["O", 0.1129, 0.202, 0.9074], ["O", 0.1552, 0.8162, 0.962], ["O", 0.3746, 0.4984, 0.8418], ["O", 0.6465, 0.2489, 0.8958], ["Mg", 0.1616, 0.31, 0.7031], ["O", 0.344, 0.6935, 0.6325], ["O", 0.3251, 0.6048, 0.7515], ["O", 0.7237, 0.2968, 0.7962], ["O", 0.2772, 0.8277, 0.6989], ["O", 0.3703, 0.7108, 0.8105], ["O", 0.8568, 0.3466, 0.6795], ["Mg", 0.8595, 0.0144, 0.6543], ["Y", 0.653, 0.068, 0.8716], ["Y", 0.8394, 0.4964, 0.6507], ["Mg", 0.854, 0.6376, 0.8258], ["Mg", 0.1436, 0.0696, 0.8253], ["Y", 0.3381, 0.509, 0.6532], ["O", 0.6859, 0.9827, 0.6766], ["Mg", 0.973, 0.2106, 0.8774], ["Y", 0.4052, 0.1271, 0.8829], ["O", 0.6078, 0.7454, 0.7458], ["O", 0.5085, 0.5018, 0.6311], ["Y", 0.3023, 0.4102, 0.8838], ["O", 0.1649, 0.3392, 0.6297], ["O", 0.4698, 0.4588, 0.9616], ["O", 0.6819, 0.8419, 0.9585], ["Mg", 0.8452, 0.9948, 0.9366], ["Mg", 0.0723, 0.0214, 0.8854], ["O", 0.5075, 0.9937, 0.6331], ["Y", 0.7182, 0.4544, 0.8785], ["Y", 0.8373, 0.0197, 0.8214], ["O", 0.0309, 0.1801, 0.6762], ["O", 0.3929, 0.3002, 0.904], ["Y", 0.1843, 0.6826, 0.6651], ["O", 0.5326, 0.3156, 0.8478]]}, "structure_after_r2scan": {"lattice_angstrom": [[9.567, 5.524, 0.0], [-9.567, 5.524, 0.0], [0.0, 0.0, 47.438]], "sites_fractional": [["Ga", 0.0047, 0.5023, 0.5924], ["Ga", 0.1671, 0.838, 0.5839], ["Ga", 0.9973, 0.0026, 0.5923], ["Ga", 0.1656, 0.3367, 0.591], ["Ga", 0.3378, 0.677, 0.5926], ["Ga", 0.3289, 0.1696, 0.5929], ["Ga", 0.5036, 0.5041, 0.5917], ["Ga", 0.6705, 0.8377, 0.5917], ["Ga", 0.5035, 0.0032, 0.5946], ["Ga", 0.6631, 0.3304, 0.5918], ["Ga", 0.8328, 0.6695, 0.5908], ["Ga", 0.834, 0.169, 0.5933], ["N", 0.169, 0.6705, 0.5779], ["N", 0.3366, 0.0052, 0.579], ["N", 0.1654, 0.1694, 0.5777], ["N", 0.3354, 0.5071, 0.5791], ["N", 0.5023, 0.8384, 0.5784], ["N", 0.4983, 0.3343, 0.5784], ["N", 0.6673, 0.6695, 0.5774], ["N", 0.8336, 0.0042, 0.5777], ["N", 0.6666, 0.167, 0.5785], ["N", 0.8345, 0.4999, 0.579], ["N", 0.9997, 0.8367, 0.5773], ["N", 0.9995, 0.3361, 0.5779], ["Ga", 0.167, 0.6649, 0.5361], ["Ga", 0.337, 0.0035, 0.5367], ["Ga", 0.1664, 0.167, 0.5371], ["Ga", 0.3339, 0.501, 0.5374], ["Ga", 0.5008, 0.8345, 0.5374], ["Ga", 0.5, 0.3337, 0.5373], ["Ga", 0.6662, 0.6672, 0.5367], ["Ga", 0.8332, 0.001, 0.5371], ["Ga", 0.6672, 0.1664, 0.5375], ["Ga", 0.8333, 0.4993, 0.5375], ["Ga", 0.9979, 0.8341, 0.5359], ["Ga", 0.9992, 0.3327, 0.5371], ["N", 0.0, 0.5, 0.5232], ["N", 0.1667, 0.8333, 0.5232], ["N", 0.0, 0.0, 0.5232], ["N", 0.1667, 0.3333, 0.5232], ["N", 0.3333, 0.6667, 0.5232], ["N", 0.3333, 0.1667, 0.5232], ["N", 0.5, 0.5, 0.5232], ["N", 0.6667, 0.8333, 0.5232], ["N", 0.5, 0.0, 0.5232], ["N", 0.6667, 0.3333, 0.5232], ["N", 0.8333, 0.6667, 0.5232], ["N", 0.8333, 0.1667, 0.5232], ["Ga", 0.0, 0.5, 0.482], ["Ga", 0.1667, 0.8333, 0.482], ["Ga", 0.0, 0.0, 0.482], ["Ga", 0.1667, 0.3333, 0.482], ["Ga", 0.3333, 0.6667, 0.482], ["Ga", 0.3333, 0.1667, 0.482], ["Ga", 0.5, 0.5, 0.482], ["Ga", 0.6667, 0.8333, 0.482], ["Ga", 0.5, 0.0, 0.482], ["Ga", 0.6667, 0.3333, 0.482], ["Ga", 0.8333, 0.6667, 0.482], ["Ga", 0.8333, 0.1667, 0.482], ["N", 0.1667, 0.6667, 0.4685], ["N", 0.3333, 1.0, 0.4685], ["N", 0.1667, 0.1667, 0.4685], ["N", 0.3333, 0.5, 0.4685], ["N", 0.5, 0.8333, 0.4685], ["N", 0.5, 0.3333, 0.4685], ["N", 0.6667, 0.6667, 0.4685], ["N", 0.8333, 1.0, 0.4685], ["N", 0.6667, 0.1667, 0.4685], ["N", 0.8333, 0.5, 0.4685], ["N", 0.0, 0.8333, 0.4685], ["N", 1.0, 0.3333, 0.4685], ["Ga", 0.1667, 0.6667, 0.4272], ["Ga", 0.3333, 1.0, 0.4272], ["Ga", 0.1667, 0.1667, 0.4272], ["Ga", 0.3333, 0.5, 0.4272], ["Ga", 0.5, 0.8333, 0.4272], ["Ga", 0.5, 0.3333, 0.4272], ["Ga", 0.6667, 0.6667, 0.4272], ["Ga", 0.8333, 1.0, 0.4272], ["Ga", 0.6667, 0.1667, 0.4272], ["Ga", 0.8333, 0.5, 0.4272], ["Ga", 0.0, 0.8333, 0.4272], ["Ga", 1.0, 0.3333, 0.4272], ["N", 0.0, 0.5, 0.4137], ["N", 0.1667, 0.8333, 0.4137], ["N", 0.0, 0.0, 0.4137], ["N", 0.1667, 0.3333, 0.4137], ["N", 0.3333, 0.6667, 0.4137], ["N", 0.3333, 0.1667, 0.4137], ["N", 0.5, 0.5, 0.4137], ["N", 0.6667, 0.8333, 0.4137], ["N", 0.5, 0.0, 0.4137], ["N", 0.6667, 0.3333, 0.4137], ["N", 0.8333, 0.6667, 0.4137], ["N", 0.8333, 0.1667, 0.4137], ["Ga", 0.0, 0.5, 0.3725], ["Ga", 0.1667, 0.8333, 0.3725], ["Ga", 0.0, 0.0, 0.3725], ["Ga", 0.1667, 0.3333, 0.3725], ["Ga", 0.3333, 0.6667, 0.3725], ["Ga", 0.3333, 0.1667, 0.3725], ["Ga", 0.5, 0.5, 0.3725], ["Ga", 0.6667, 0.8333, 0.3725], ["Ga", 0.5, 0.0, 0.3725], ["Ga", 0.6667, 0.3333, 0.3725], ["Ga", 0.8333, 0.6667, 0.3725], ["Ga", 0.8333, 0.1667, 0.3725], ["N", 0.1667, 0.6667, 0.359], ["N", 0.3333, 1.0, 0.359], ["N", 0.1667, 0.1667, 0.359], ["N", 0.3333, 0.5, 0.359], ["N", 0.5, 0.8333, 0.359], ["N", 0.5, 0.3333, 0.359], ["N", 0.6667, 0.6667, 0.359], ["N", 0.8333, 1.0, 0.359], ["N", 0.6667, 0.1667, 0.359], ["N", 0.8333, 0.5, 0.359], ["N", 0.0, 0.8333, 0.359], ["N", 1.0, 0.3333, 0.359], ["H", 0.3333, 1.0, 0.3375], ["H", 0.1667, 0.1667, 0.3375], ["H", 0.3333, 0.5, 0.3375], ["H", 0.5, 0.8333, 0.3375], ["H", 0.6667, 0.6667, 0.3375], ["H", 0.6667, 0.1667, 0.3375], ["H", 0.8333, 0.5, 0.3375], ["H", 0.0, 0.8333, 0.3375], ["H", 1.0, 0.3333, 0.3375], ["Ga", 0.0004, 0.4954, 0.9985], ["Ga", 0.1611, 0.8255, 0.0002], ["Ga", 0.9996, 0.9969, 0.9983], ["Ga", 0.1677, 0.3352, 0.9991], ["Ga", 0.3338, 0.6673, 0.998], ["Ga", 0.3351, 0.163, 0.0094], ["Ga", 0.495, 0.4911, 0.9993], ["Ga", 0.6682, 0.8332, 0.9977], ["Ga", 0.4984, 0.9969, 0.0002], ["Ga", 0.6692, 0.3299, 0.9987], ["Ga", 0.8292, 0.6632, 0.0003], ["Ga", 0.8344, 0.1634, 0.9992], ["N", 0.1663, 0.6617, 0.013], ["N", 0.3297, 0.993, 0.0145], ["N", 0.1672, 0.1657, 0.013], ["N", 0.3321, 0.5, 0.0131], ["N", 0.5012, 0.832, 0.0129], ["N", 0.5037, 0.3303, 0.0141], ["N", 0.6613, 0.6626, 0.0127], ["N", 0.8346, 0.997, 0.0129], ["N", 0.6668, 0.1633, 0.0132], ["N", 0.8339, 0.4971, 0.0132], ["N", 0.998, 0.8317, 0.0135], ["N", 0.9999, 0.3297, 0.0133], ["Ga", 0.1666, 0.6649, 0.0541], ["Ga", 0.3329, 0.9964, 0.0559], ["Ga", 0.1638, 0.1666, 0.0552], ["Ga", 0.333, 0.5008, 0.0541], ["Ga", 0.5005, 0.8324, 0.054], ["Ga", 0.5037, 0.3362, 0.0556], ["Ga", 0.6661, 0.667, 0.0539], ["Ga", 0.8328, 0.9992, 0.054], ["Ga", 0.6673, 0.1666, 0.0542], ["Ga", 0.8341, 0.4999, 0.0541], ["Ga", 0.9994, 0.8332, 0.0544], ["Ga", 0.9996, 0.3332, 0.0542], ["N", 0.0, 0.5, 0.0682], ["N", 0.1667, 0.8333, 0.0682], ["N", 0.0, 0.0, 0.0682], ["N", 0.1667, 0.3333, 0.0682], ["N", 0.3333, 0.6667, 0.0682], ["N", 0.3333, 0.1667, 0.0682], ["N", 0.5, 0.5, 0.0682], ["N", 0.6667, 0.8333, 0.0682], ["N", 0.5, 0.0, 0.0682], ["N", 0.6667, 0.3333, 0.0682], ["N", 0.8333, 0.6667, 0.0682], ["N", 0.8333, 0.1667, 0.0682], ["Ga", 0.0, 0.5, 0.1095], ["Ga", 0.1667, 0.8333, 0.1095], ["Ga", 0.0, 0.0, 0.1095], ["Ga", 0.1667, 0.3333, 0.1095], ["Ga", 0.3333, 0.6667, 0.1095], ["Ga", 0.3333, 0.1667, 0.1095], ["Ga", 0.5, 0.5, 0.1095], ["Ga", 0.6667, 0.8333, 0.1095], ["Ga", 0.5, 0.0, 0.1095], ["Ga", 0.6667, 0.3333, 0.1095], ["Ga", 0.8333, 0.6667, 0.1095], ["Ga", 0.8333, 0.1667, 0.1095], ["N", 0.1667, 0.6667, 0.123], ["N", 0.3333, 1.0, 0.123], ["N", 0.1667, 0.1667, 0.123], ["N", 0.3333, 0.5, 0.123], ["N", 0.5, 0.8333, 0.123], ["N", 0.5, 0.3333, 0.123], ["N", 0.6667, 0.6667, 0.123], ["N", 0.8333, 1.0, 0.123], ["N", 0.6667, 0.1667, 0.123], ["N", 0.8333, 0.5, 0.123], ["N", 0.0, 0.8333, 0.123], ["N", 1.0, 0.3333, 0.123], ["Ga", 0.1667, 0.6667, 0.1642], ["Ga", 0.3333, 1.0, 0.1642], ["Ga", 0.1667, 0.1667, 0.1642], ["Ga", 0.3333, 0.5, 0.1642], ["Ga", 0.5, 0.8333, 0.1642], ["Ga", 0.5, 0.3333, 0.1642], ["Ga", 0.6667, 0.6667, 0.1642], ["Ga", 0.8333, 1.0, 0.1642], ["Ga", 0.6667, 0.1667, 0.1642], ["Ga", 0.8333, 0.5, 0.1642], ["Ga", 0.0, 0.8333, 0.1642], ["Ga", 1.0, 0.3333, 0.1642], ["N", 0.0, 0.5, 0.1777], ["N", 0.1667, 0.8333, 0.1777], ["N", 0.0, 0.0, 0.1777], ["N", 0.1667, 0.3333, 0.1777], ["N", 0.3333, 0.6667, 0.1777], ["N", 0.3333, 0.1667, 0.1777], ["N", 0.5, 0.5, 0.1777], ["N", 0.6667, 0.8333, 0.1777], ["N", 0.5, 0.0, 0.1777], ["N", 0.6667, 0.3333, 0.1777], ["N", 0.8333, 0.6667, 0.1777], ["N", 0.8333, 0.1667, 0.1777], ["Ga", 0.0, 0.5, 0.219], ["Ga", 0.1667, 0.8333, 0.219], ["Ga", 0.0, 0.0, 0.219], ["Ga", 0.1667, 0.3333, 0.219], ["Ga", 0.3333, 0.6667, 0.219], ["Ga", 0.3333, 0.1667, 0.219], ["Ga", 0.5, 0.5, 0.219], ["Ga", 0.6667, 0.8333, 0.219], ["Ga", 0.5, 0.0, 0.219], ["Ga", 0.6667, 0.3333, 0.219], ["Ga", 0.8333, 0.6667, 0.219], ["Ga", 0.8333, 0.1667, 0.219], ["N", 0.1667, 0.6667, 0.2325], ["N", 0.3333, 1.0, 0.2325], ["N", 0.1667, 0.1667, 0.2325], ["N", 0.3333, 0.5, 0.2325], ["N", 0.5, 0.8333, 0.2325], ["N", 0.5, 0.3333, 0.2325], ["N", 0.6667, 0.6667, 0.2325], ["N", 0.8333, 1.0, 0.2325], ["N", 0.6667, 0.1667, 0.2325], ["N", 0.8333, 0.5, 0.2325], ["N", 0.0, 0.8333, 0.2325], ["N", 1.0, 0.3333, 0.2325], ["H", 0.3333, 1.0, 0.254], ["H", 0.1667, 0.1667, 0.254], ["H", 0.3333, 0.5, 0.254], ["H", 0.5, 0.8333, 0.254], ["H", 0.6667, 0.6667, 0.254], ["H", 0.6667, 0.1667, 0.254], ["H", 0.8333, 0.5, 0.254], ["H", 0.0, 0.8333, 0.254], ["H", 1.0, 0.3333, 0.254], ["Y", 0.7196, 0.1837, 0.7568], ["Y", 0.9913, 0.8108, 0.9355], ["O", 0.3489, 0.3799, 0.6849], ["O", 0.5672, 0.999, 0.7346], ["Mg", 0.0438, 0.5714, 0.8807], ["Y", 0.3876, 0.0346, 0.7252], ["O", 0.0672, 0.3808, 0.7994], ["O", 0.4984, 0.2169, 0.7581], ["O", 0.57, 0.4897, 0.7404], ["O", 0.0288, 0.5179, 0.6313], ["O", 0.0381, 0.7963, 0.8167], ["Y", 0.0456, 0.1122, 0.7533], ["O", 0.8449, 0.8618, 0.6867], ["Mg", 0.6807, 0.4292, 0.7697], ["Mg", 0.7832, 0.8335, 0.8715], ["O", 0.7197, 0.5926, 0.7944], ["O", 0.6516, 0.32, 0.631], ["O", 0.0732, 0.4059, 0.8876], ["Y", 0.4229, 0.7203, 0.8571], ["O", 0.1804, 0.5114, 0.687], ["Y", 0.2806, 0.4968, 0.7946], ["O", 0.8849, 0.8825, 0.907], ["O", 0.3521, 0.6864, 0.9588], ["O", 0.1604, 0.3188, 0.9605], ["O", 0.4116, 0.379, 0.7956], ["Mg", 0.1427, 0.1688, 0.6462], ["O", 0.9883, 0.473, 0.9599], ["Y", 0.3248, 0.8487, 0.9339], ["Mg", 0.7182, 0.6894, 0.7593], ["Mg", 0.6245, 0.3818, 0.7136], ["Mg", 0.9281, 0.5006, 0.7124], ["O", 0.9935, 0.0048, 0.63], ["Y", 0.0068, 0.8304, 0.7081], ["O", 0.6493, 0.885, 0.8546], ["O", 0.6775, 0.841, 0.6301], ["O", 0.8334, 0.1532, 0.9603], ["O", 0.4206, 0.6131, 0.8982], ["Mg", 0.531, 0.8514, 0.6514], ["Y", 0.8974, 0.3722, 0.8206], ["Mg", 0.5446, 0.5015, 0.8266], ["O", 0.1711, 0.0168, 0.7336], ["O", 0.83, 0.6573, 0.9621], ["O", 0.6662, 0.019, 0.7907], ["Y", 0.0987, 0.8583, 0.7717], ["Y", 0.2533, 0.8672, 0.834], ["Mg", 0.217, 0.7084, 0.7343], ["O", 0.9845, 0.653, 0.6819], ["O", 0.9086, 0.5874, 0.9087], ["O", 0.2318, 0.7301, 0.8708], ["O", 0.7154, 0.6468, 0.8543], ["Y", 0.4353, 0.5703, 0.7215], ["O", 0.2991, 0.8689, 0.7603], ["O", 0.8406, 0.1784, 0.6319], ["O", 0.2604, 0.0318, 0.8015], ["Y", 0.4781, 0.3188, 0.6582], ["Y", 0.6667, 0.1626, 0.6625], ["O", 0.2318, 0.3246, 0.7414], ["O", 0.8422, 0.1887, 0.8448], ["Y", 0.7278, 0.9319, 0.7169], ["O", 0.4768, 0.0034, 0.9621], ["O", 0.4841, 0.9892, 0.9041], ["O", 0.9939, 0.0347, 0.795], ["O", 0.2112, 0.0248, 0.8588], ["Y", 0.4762, 0.8413, 0.7716], ["Y", 0.6508, 0.148, 0.9355], ["O", 0.9532, 0.013, 0.8549], ["Mg", 0.9979, 0.3313, 0.6547], ["Y", 0.2421, 0.1974, 0.9386], ["Y", 0.4717, 0.1999, 0.8095], ["Mg", 0.8363, 0.4996, 0.9462], ["O", 0.2141, 0.0019, 0.9169], ["O", 0.8106, 0.1203, 0.9069], ["O", 0.8716, 0.1272, 0.7391], ["O", 0.4696, 0.0487, 0.844], ["O", 0.6715, 0.4993, 0.6794], ["O", 0.506, 0.6903, 0.6809], ["Y", 0.009, 0.3233, 0.9335], ["Y", 0.697, 0.6944, 0.6591], ["O", 0.3108, 0.1736, 0.6312], ["Y", 0.504, 0.6395, 0.9404], ["O", 0.012, 0.0031, 0.9594], ["O", 0.0282, 0.676, 0.7389], ["O", 0.518, 0.2014, 0.6917], ["O", 0.834, 0.672, 0.6288], ["Mg", 0.3945, 0.3187, 0.7567], ["O", 0.7734, 0.3922, 0.7374], ["O", 0.6773, 0.327, 0.96], ["O", 0.8994, 0.8484, 0.7464], ["O", 0.8944, 0.5218, 0.8497], ["O", 0.1071, 0.1976, 0.9044], ["O", 0.1581, 0.8167, 0.962], ["O", 0.3727, 0.5146, 0.841], ["O", 0.6509, 0.2606, 0.8948], ["Mg", 0.1618, 0.3228, 0.7021], ["O", 0.3415, 0.7007, 0.6322], ["O", 0.3162, 0.6201, 0.7527], ["O", 0.7128, 0.309, 0.7964], ["O", 0.2657, 0.8358, 0.6996], ["O", 0.3579, 0.7348, 0.8129], ["O", 0.8578, 0.3545, 0.6797], ["Mg", 0.8568, 0.019, 0.6547], ["Y", 0.648, 0.077, 0.8705], ["Y", 0.8386, 0.5029, 0.6508], ["Mg", 0.8525, 0.6536, 0.826], ["Mg", 0.0964, 0.0103, 0.8258], ["Y", 0.3384, 0.5173, 0.6528], ["O", 0.6833, 0.9906, 0.6768], ["Mg", 0.9584, 0.1859, 0.8771], ["Y", 0.4058, 0.1399, 0.8829], ["O", 0.5969, 0.7576, 0.7463], ["O", 0.5082, 0.5082, 0.6309], ["Y", 0.2875, 0.4062, 0.8818], ["O", 0.1639, 0.3446, 0.6298], ["O", 0.4621, 0.4552, 0.9618], ["O", 0.6736, 0.8348, 0.9585], ["Mg", 0.8388, 0.9887, 0.9376], ["Mg", 0.0756, 0.0142, 0.8871], ["O", 0.5086, 0.001, 0.6329], ["Y", 0.7157, 0.4688, 0.8783], ["Y", 0.8135, 0.0115, 0.8184], ["O", 0.0293, 0.1862, 0.6765], ["O", 0.3899, 0.3106, 0.9044], ["Y", 0.1825, 0.6895, 0.6656], ["O", 0.5312, 0.3386, 0.8484]]}, "definitions": "The barrier for holes is the channel's valence edge less the insulator's, and that for electrons is the insulator's conduction edge less the channel's. By our own rule, the glass's valence edge passes over one filled level for every 20 anions, which in oxides usually puts it 0.2 to 0.7 eV under the highest, and with nitrogen can put it further. Its conduction edge passes over up to as many empty levels that are spread over fewer than ten atoms.", "run_times": ["r²SCAN and HSE06 on the channel's crystal (4 atoms): 11 s on 16 vCPUs (Intel Xeon).", "melt, quench and vibrations of the glass with PET-MAD, 6 runs (108 atoms): 1,832 to 1,926 s each on 4 vCPUs (AMD EPYC).", "r²SCAN relaxation of the glass in the DFT code, 6 runs (108 atoms): 109 to 269 s each on 16 vCPUs (AMD EPYC, Intel Xeon).", "levels of the glass in the DFT code, once with HSE06 and twice with dielectric-dependent PBE0, 6 runs (108 atoms): 342 to 834 s each on 16 vCPUs (AMD EPYC, Intel Xeon).", "melt and quench of the insulator on the channel with PET-MAD, 10 runs (292 atoms): 548 to 1,705 s each on 16 vCPUs (AMD EPYC, Intel Xeon).", "r²SCAN relaxation of the stack in the DFT code, 10 runs (382 atoms): 461 to 1,445 s each on 16 vCPUs (Intel Xeon)."]}